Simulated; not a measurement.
{"formula": "MgZr5Rh6", "space_group": "Immm", "property": "electric field gradients and quadrupole couplings", "method": {"name": "r²SCAN", "program": "dft", "known_error": "In our tests on 74 crystals, 83 quadrupole couplings of various elements lay typically 10% from the measured ones, and within 25% four times in five, though small ones can be far off."}, "notes": ["The gradients are for atoms at rest. Vzz is the tensor's principal value of largest size. A coupling is the size of eQVzz/h, for the isotope's tabulated quadrupole moment Q (Stone, IAEA, INDC(NDS)-0833, 2021). A site's number counts its element's sites in the structure's order."], "caution": "Some of these results are doubtful; see the notes after them.", "structure": {"cell": {"a": 4.669, "b": 6.326, "c": 14.051}, "sites": [["Mg", "2a", 0, 0, 0], ["Zr", "2d", 0.5, 0, 0.5], ["Zr", "4i", 0, 0, 0.3336], ["Zr", "4j", 0.5, 0, 0.1597], ["Rh", "4h", 0, 0.2422, 0.5], ["Rh", "8l", 0, 0.2537, 0.171]], "relaxed_in": "r²SCAN", "starting_structure": "a guess, made by putting other elements into a known structure and scaling its cell"}, "values": {"sites": {"Mg": {"Vzz_1e21_V_per_m2": -0.31, "asymmetry": 0.54, "Vzz_axis": "along a", "isotope": "25Mg", "quadrupole_coupling_size_MHz": 1.47, "highest_NQR_line_MHz": 0.419}, "Zr1": {"Vzz_1e21_V_per_m2": -4.17, "asymmetry": 0.56, "isotope": "91Zr", "quadrupole_coupling_size_MHz": 17.8, "highest_NQR_line_MHz": 5.05}, "Zr2": {"Vzz_1e21_V_per_m2": 1.81, "asymmetry": 0.2, "isotope": "91Zr", "quadrupole_coupling_size_MHz": 7.7, "highest_NQR_line_MHz": 2.29}, "Zr3": {"Vzz_1e21_V_per_m2": -1.8, "asymmetry": 0.29, "isotope": "91Zr", "quadrupole_coupling_size_MHz": 7.67, "highest_NQR_line_MHz": 2.27}, "Rh1": {"Vzz_1e21_V_per_m2": 4.54, "asymmetry": 0.09}, "Rh2": {"Vzz_1e21_V_per_m2": -1.97, "asymmetry": 0.86}}}, "ground_state": {"method": "r²SCAN", "program": "dft", "energy_above_hull_meV_per_atom": 54, "magnetic_order": "none"}, "notes_on_the_results": {"notes": ["At Zr1, Zr2, Zr3, Rh1 and Rh2, a coarser mesh of k-points may change the gradient by up to a quarter, or by 0.04 × 10²¹ V/m² where it is small.", "Where the asymmetry is near 1, Vzz's sign and axis say little."]}, "run_times": {"this_property": ["r²SCAN single point with electric field gradients, 2 runs (12 atoms): 15 s (480 k-points) and 33 s (960 k-points) on 16 vCPUs (Intel Xeon)."]}}